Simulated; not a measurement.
{"formula": "CdTe", "space_group": "F-43m", "property": "a first look at the mean thermal expansion and, from orthorhombic up, each axis's", "method": {"name": "quasi-harmonic phonons in a learned potential, starting from the crystal as relaxed in r²SCAN+rVV10", "program": "the learned potential PET-MAD", "settings": {"potential": "PET-MAD"}, "run_in": "PET-MAD", "by_quantity": ["bulk modulus: PET-MAD, Reuss's bound at 300 K, on a structure that the potential relaxed and DFT didn't", "Grüneisen parameter, linear thermal expansion: PET-MAD, quasi-harmonic to first order, on a structure that the potential relaxed and DFT didn't, at 300 K", "heat capacity: PET-MAD, quasi-harmonic to first order, at constant pressure, on a structure that the potential relaxed and DFT didn't, at 300 K", "mean linear thermal expansion: PET-MAD, quasi-harmonic to first order, on a structure that the potential relaxed and DFT didn't"], "in_general": "The potential, not DFT, relaxes the crystal, whose phonons are calculated with it pulled and pushed. Grüneisen's relation gives the expansion, at the volume of 0 K. A potential's phonons can change erratically with strain. Which axis expands most is often wrong. The potential gives the forces and stresses. Our own scripts relax the crystal and take its compliance and force constants by finite differences, phonopy interpolates those, and the scripts sum over the modes.", "caveats": ["This first-order formula was chosen here over the full quasi-harmonic one because it matched measured expansions better, and this crystal may have been among those compared."]}, "values": {"mean_linear_thermal_expansion_at_300_K_by_a_learned_potential_in_10⁻⁶/K": 5.8, "mean_linear_thermal_expansion_from_300_to_1000_K_by_a_learned_potential_in_10⁻⁶/K": 6.1, "mean_Grüneisen_parameter_at_300_K_by_a_learned_potential": 0.56, "thermal_pressure_coefficient_at_300_K_by_a_learned_potential_in_MPa/K": 0.64, "Reuss_bulk_modulus_at_300_K_by_a_learned_potential_in_GPa": "36.5 (and 37.5 at 0 K without vibrations)", "heat_capacity_at_constant_pressure_at_300_K_by_a_learned_potential_in_J/(K·mol_of_atoms)": 24.5, "thermal_expansion_along_a_at_300_K_by_a_learned_potential_in_10⁻⁶/K": 5.8, "thermal_expansion_along_b_at_300_K_by_a_learned_potential_in_10⁻⁶/K": 5.8, "thermal_expansion_along_c_at_300_K_by_a_learned_potential_in_10⁻⁶/K": 5.8}, "structure": {"cell": {"a": 6.52}, "sites": [["Cd", "4a", 0, 0, 0], ["Te", "4c", 0.25, 0.25, 0.25]], "relaxed_in": "r²SCAN+rVV10", "starting_structure": "a measured one from the Crystallography Open Database"}, "notes_on_the_results": {"notes": ["Thermal expansion, quasi-harmonic to first order, in the learned potential PET-MAD, which learned r²SCAN. The potential itself relaxed the crystal, to 35.19 Å³ per atom, and every value here is for that structure, which DFT didn't relax. The phonons are on a dense mesh, with the crystal pulled and pushed a little. It leaves out electrons, spins, defects, melting and other changes of phase, and any anharmonicity beyond the modes' shift with strain.", "At 300 K the mean linear coefficient is 5.8 × 10⁻⁶/K. The mean coefficient is 3.4 at 100 K, 5.4 at 200 K, 6.0 at 400 K, 6.0 at 500 K, 6.1 at 700 K, 6.1 at 1000 K and 6.2 at 1300 K, and averages 6.1 from 300 to 1000 K. The modes and the stiffness are kept as at 0 K, so a real crystal's coefficient usually rises further when hot.", "At 300 K the coefficient is the mean Grüneisen parameter, 0.56, times the heat capacity, 1.15 J/(K cm³), over three times the bulk modulus, 37.0 GPa by Reuss's bound, all at the volume that zero-point motion gives at 0 K. The first two multiply to the thermal pressure coefficient, by which the pressure rises at fixed volume: 0.64 MPa/K.", "The lowest third of the modes, at 36 cm⁻¹ on average and with 58% of their kinetic energy on Cd, have a Grüneisen parameter of −1.46, and add −5.1 × 10⁻⁶/K to the mean coefficient. For the middle third (113 cm⁻¹, 50% on Te) those are 1.37 and 4.7, and for the highest (143 cm⁻¹, 58% on Te) 1.83 and 6.2.", "Modes with a negative Grüneisen parameter, which stiffen as the crystal swells, take 5.3 × 10⁻⁶/K from the mean coefficient, which is 48% of what the rest adds. They lie at 36 cm⁻¹ on average, with 58% of their kinetic energy on Cd.", "Zero-point motion changes the static crystal's volume by +0.28%, and warming to 300 K by a further +0.31%. That takes the bulk modulus from the static crystal's 37.5 GPa to 36.5. The heat capacity at 300 K is 24.4 J/(K·mol of atoms) at constant volume, and 24.5 at constant pressure."]}, "run_times": {"this_calculation": ["The learned potential PET-MAD, relaxation (2 atoms): 13 s on 4 vCPUs (AMD EPYC).", "The learned potential PET-MAD, relaxation, and quasi-harmonic phonons in supercells (2-atom unit cell): 30 s on 4 vCPUs (AMD EPYC).", "Together these used 2.9 vCPU-minutes."]}}